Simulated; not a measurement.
{"formula": "CsLiNpS3", "space_group": "Cmcm", "property": "band gap", "method": {"name": "HSE06, without phonons or spin–orbit coupling", "program": "dft", "known_error": "We have no test on such magnets, and in our tests on four magnetic dioxides of actinides HSE06 missed the measured gap by 0.3 eV on average."}, "notes": ["Whether the gap is direct is judged in the zone of the magnetic cell, which is twice as large as the crystal's primitive cell and folds its bands.", "Spin–orbit coupling, which is left out, splits a partly filled f shell, and may change this gap markedly.", "The remaining notes are on the crystal's structure and ground state.", "A partly filled 5f shell has several states in r²SCAN, and a calculation can end in one that is up to 0.1 eV per atom above the lowest, with another gap and another ranking of the magnetic orders.", "The ground state's moments on neptunium are the spins alone, without the orbital moments that spin–orbit coupling brings. The real moments on neptunium, and their order, may be quite different, or they may vanish.", "r²SCAN puts the filled 5f levels of neptunium too high and the empty ones too low, so the real gap may be much wider than r²SCAN's.", "r²SCAN+rVV10 can choose the wrong magnetic order, or give one to a crystal that really has none."], "structure": {"cell": {"a": 4.087, "b": 14.837, "c": 10.527}, "sites": [["Cs", "4c", 0, 0.2617, 0.25], ["Li", "4c", 0, 0.5408, 0.25], ["Np", "4a", 0, 0, 0], ["S", "4c", 0, 0.9553, 0.25], ["S", "8f", 0, 0.385, 0.5482]], "relaxed_in": "r²SCAN+rVV10", "starting_structure": "a calculated one from the Open Quantum Materials Database"}, "values": {"band_gap_eV": 2.63, "gap_type": "indirect", "least_direct_gap_eV": 2.69, "band_gap_with_spin_orbit_eV": null}, "ground_state": {"method": "r²SCAN+rVV10", "program": "dft", "energy_above_hull_meV_per_atom": 0, "band_gap_eV": 1.17, "band_gap_with_spin_orbit_eV": 1.06, "magnetic_order": "antiferromagnetic"}, "notes_on_the_results": {"notes": ["HSE06 with spin–orbit coupling isn't set up here for magnets. The change that the coupling makes in r²SCAN+rVV10 would leave a gap of 2.52 eV, but what it does to this partly filled shell there needn't hold in HSE06."]}, "run_times": {"this_property": ["HSE06 single point with band energies, 2 runs (24 atoms, 12 k-points, bands at 8 k-points, spin-polarised): 12 to 28 min each on 32 vCPUs (Intel Xeon).", "PBEsol+U single point, 2 runs (24 atoms, 4 k-points, spin-polarised): 18 s to 3.3 min each on 4 vCPUs (Intel Xeon).", "PBEsol+U search for the lowest filling of the orbitals (24 atoms, 4 k-points, spin-polarised, light settings): 10 min on 4 vCPUs (Intel Xeon).", "Together these used 22 vCPU-hours."]}}